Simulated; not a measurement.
{"formula": "AgGaGeS4", "space_group": "P1", "property": "electric field gradients and quadrupole couplings", "method": {"name": "r²SCAN", "program": "dft", "known_error": "In our tests on 74 crystals, 83 quadrupole couplings of various elements lay typically 10% from the measured ones, and within 25% four times in five, though small ones can be far off."}, "notes": ["The gradients are for atoms at rest. Vzz is the tensor's principal value of largest size. A coupling is the size of eQVzz/h, for the isotope's tabulated quadrupole moment Q (Stone, IAEA, INDC(NDS)-0833, 2021). A site's number counts its element's sites in the structure's order.", "The remaining notes are on the crystal's structure and ground state.", "r²SCAN puts Cu's and Ag's filled d levels too high, so such a compound's gap is typically 0.6 to 1.1 eV too narrow, and can close."], "caution": "Some of these results are doubtful; see the notes after them.", "structure": {"cell": {"a": 6.899, "b": 6.911, "c": 11.953, "alpha": 75.66, "beta": 82.72, "gamma": 61.04}, "sites": [["Ag", "1a", 0, 0, 0], ["Ag", "1a", 0.1475, 0.41, 0.5028], ["Ag", "1a", 0.4843, 0.6669, 0.6721], ["Ga", "1a", 0.0624, 0.5314, 0.815], ["Ga", "1a", 0.3152, 0.2921, 0.0853], ["Ga", "1a", 0.8299, 0.0218, 0.5853], ["Ge", "1a", 0.0685, 0.0313, 0.3056], ["Ge", "1a", 0.5555, 1.0084, 0.8563], ["Ge", "1a", 0.5685, 0.9964, 0.3509], ["S", "1a", 0.0012, 0.2461, 0.1299], ["S", "1a", 0.1302, 0.6721, 0.6268], ["S", "1a", 0.1995, 0.1545, 0.8178], ["S", "1a", 0.2187, 0.6043, 0.9428], ["S", "1a", 0.4198, 0.3404, 0.2461], ["S", "1a", 0.4258, 0.7774, 0.3336], ["S", "1a", 0.5178, 0.0176, 0.537], ["S", "1a", 0.6221, 0.9882, 0.0358], ["S", "1a", 0.6923, 0.6507, 0.8415], ["S", "1a", 0.72, 0.1944, 0.7369], ["S", "1a", 0.9111, 0.251, 0.4355], ["S", "1a", 0.9321, 0.788, 0.3175]], "relaxed_in": "r²SCAN", "starting_structure": "a calculated one from the Materials Project"}, "values": {"sites": {"Ag1": {"Vzz_1e21_V_per_m2": 10.5, "asymmetry": 0.22}, "Ag2": {"Vzz_1e21_V_per_m2": 10.4, "asymmetry": 0.53}, "Ag3": {"Vzz_1e21_V_per_m2": 11.7, "asymmetry": 0.71}, "Ga1": {"Vzz_1e21_V_per_m2": -2.93, "asymmetry": 0.76, "Vzz_axis": "towards a neighbouring S", "isotope": "69Ga", "quadrupole_coupling_size_MHz": 12.1, "highest_NQR_line_MHz": 6.61}, "Ga2": {"Vzz_1e21_V_per_m2": 2.56, "asymmetry": 0.83, "Vzz_axis": "at 75° to its shortest bond (to S)", "isotope": "69Ga", "quadrupole_coupling_size_MHz": 10.6, "highest_NQR_line_MHz": 5.86}, "Ga3": {"Vzz_1e21_V_per_m2": 2.29, "asymmetry": 0.75, "Vzz_axis": "at 68° to its shortest bond (to S)", "isotope": "69Ga", "quadrupole_coupling_size_MHz": 9.47, "highest_NQR_line_MHz": 5.16}, "Ge1": {"Vzz_1e21_V_per_m2": 3.52, "asymmetry": 1.0, "isotope": "73Ge", "quadrupole_coupling_size_MHz": 16.7, "highest_NQR_line_MHz": 2.54}, "Ge2": {"Vzz_1e21_V_per_m2": -2.01, "asymmetry": 0.99, "isotope": "73Ge", "quadrupole_coupling_size_MHz": 9.53, "highest_NQR_line_MHz": 1.46}, "Ge3": {"Vzz_1e21_V_per_m2": -3.94, "asymmetry": 0.41, "isotope": "73Ge", "quadrupole_coupling_size_MHz": 18.7, "highest_NQR_line_MHz": 3.07}, "S1": {"Vzz_1e21_V_per_m2": 13.4, "asymmetry": 0.91, "isotope": "33S", "quadrupole_coupling_size_MHz": 22.5, "highest_NQR_line_MHz": 12.7}, "S2": {"Vzz_1e21_V_per_m2": -5.62, "asymmetry": 0.93, "isotope": "33S", "quadrupole_coupling_size_MHz": 9.43, "highest_NQR_line_MHz": 5.35}, "S3": {"Vzz_1e21_V_per_m2": -12.3, "asymmetry": 0.97, "isotope": "33S", "quadrupole_coupling_size_MHz": 20.7, "highest_NQR_line_MHz": 11.8}, "S4": {"Vzz_1e21_V_per_m2": -12.6, "asymmetry": 0.42, "isotope": "33S", "quadrupole_coupling_size_MHz": 21.2, "highest_NQR_line_MHz": 10.9}, "S5": {"Vzz_1e21_V_per_m2": -15.1, "asymmetry": 0.92, "isotope": "33S", "quadrupole_coupling_size_MHz": 25.3, "highest_NQR_line_MHz": 14.3}, "S6": {"Vzz_1e21_V_per_m2": -19.0, "asymmetry": 0.45, "isotope": "33S", "quadrupole_coupling_size_MHz": 32.0, "highest_NQR_line_MHz": 16.5}, "S7": {"Vzz_1e21_V_per_m2": 9.73, "asymmetry": 0.96, "isotope": "33S", "quadrupole_coupling_size_MHz": 16.3, "highest_NQR_line_MHz": 9.34}, "S8": {"Vzz_1e21_V_per_m2": -13.5, "asymmetry": 0.84, "isotope": "33S", "quadrupole_coupling_size_MHz": 22.6, "highest_NQR_line_MHz": 12.6}, "S9": {"Vzz_1e21_V_per_m2": -12.8, "asymmetry": 0.83, "isotope": "33S", "quadrupole_coupling_size_MHz": 21.5, "highest_NQR_line_MHz": 11.9}, "S10": {"Vzz_1e21_V_per_m2": -14.1, "asymmetry": 0.76, "isotope": "33S", "quadrupole_coupling_size_MHz": 23.6, "highest_NQR_line_MHz": 12.9}, "S11": {"Vzz_1e21_V_per_m2": -14.1, "asymmetry": 0.83, "isotope": "33S", "quadrupole_coupling_size_MHz": 23.6, "highest_NQR_line_MHz": 13.1}, "S12": {"Vzz_1e21_V_per_m2": -16.5, "asymmetry": 0.52, "isotope": "33S", "quadrupole_coupling_size_MHz": 27.7, "highest_NQR_line_MHz": 14.4}}}, "ground_state": {"method": "r²SCAN", "program": "dft", "energy_above_hull_meV_per_atom": 14, "magnetic_order": "none"}, "notes_on_the_results": {"notes": ["By Löwdin's projections, Ga1's p orbital along the axis of Vzz holds 0.59 electrons, and the two across it 0.56 each on average; Ga2's p orbital along the axis of Vzz holds 0.54 electrons, and the two across it 0.56 each on average; Ga3's p orbital along the axis of Vzz holds 0.55 electrons, and the two across it 0.56 each on average. These counts move charge from anions to cations, so they compare only between sites with like neighbours, and to about 0.03 electron. In our tests an imbalance of under 0.2 electron followed the gradient poorly.", "Where the asymmetry is near 1, Vzz's sign and axis say little.", "The remaining notes are on the crystal's structure and ground state.", "Another structure of this formula, one from Alexandria in space group I-4, lies 14 meV per atom below the crystal."]}, "run_times": {"this_property": ["r²SCAN single point with electric field gradients (21 atoms, 108 k-points): 34 s on 16 vCPUs (AMD EPYC).", "r²SCAN single point (21 atoms, 108 k-points): 45 s on 16 vCPUs (AMD EPYC).", "Together these used 21 vCPU-minutes."]}}